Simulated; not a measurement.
{"formula": "CrCoNi3", "space_group": "P2_1/m", "property": "magnetocrystalline anisotropy and orbital moments", "method": {"name": "r²SCAN with spin–orbit coupling, in the projected form, by second variation, summed by tetrahedra, without the spins' canting", "program": "dft", "known_error": "On 20 ferromagnetic metals in our tests, given their measured structures and orders, it had the measured easy direction for 16 and the anisotropy constant within a factor of two for 10, but another order can reverse its sign. r²SCAN has no unique form for spins that can tilt. On 60 random magnets with small cells, in the DFT code but with smearing, older PAW data and coarser k-meshes, the spin–orbit part in its multicollinear form, which we trust less, differed from the projected form's by a median of 21%, and had the other sign for 6."}, "notes": ["The anisotropy is for 0 K, and includes the dipolar energy. We haven't tested the orbital moments against measurements.", "The remaining notes are on the crystal's structure and ground state.", "r²SCAN puts the magnetic metals Cr, Fe and Co too low in energy beside many of their compounds, so one that has been made can seem unstable, most of all where that element is among its competing phases.", "A non-collinear magnetic order, of which none was calculated, may be lower.", "r²SCAN can give a metal moments that are too large, or that the real one lacks, and can choose the wrong order."], "caution": "Some of these results are doubtful; see the notes after them.", "structure": {"cell": {"a": 4.321, "b": 4.039, "c": 6.671, "beta": 108.98}, "sites": [["Cr", "2e", 0.1351, 0.25, 0.1049], ["Co", "2e", 0.7348, 0.25, 0.3043], ["Ni", "2e", 0.3357, 0.25, 0.5054], ["Ni", "2e", 0.5169, 0.25, 0.8982], ["Ni", "2e", 0.9296, 0.25, 0.6912]], "relaxed_in": "r²SCAN", "starting_structure": "a calculated one from the Alexandria database"}, "values": {"anisotropy_constant_MJ_per_m3": 0.029, "anisotropy_energy_meV_per_magnetic_atom": 0.0025, "easy_axis": "[1 0 0.07]", "hard_axis": "[103]", "direction_is_clear_of_the_k_point_error": false, "spin_magnetisation_T": 0.68, "orbital_moments_μB": {"spins along [1 0 0.07]": {"Co": 0.078, "Ni1": 0.042, "Ni2": 0.028, "Ni3": 0.034}, "spins along b": {"Co": 0.075, "Ni1": 0.048, "Ni2": 0.024, "Ni3": 0.034}}}, "ground_state": {"method": "r²SCAN", "program": "dft", "energy_above_hull_meV_per_atom": 86, "magnetic_order": "ferrimagnetic", "kind_of_order_is_decided_in_this_method": false}, "notes_on_the_results": {"notes": ["In the calculated order, spins are parallel out to 2.44 Å, and opposed in all of the Cr–Ni2 pairs at 2.47 Å and in none of the Co–Ni2 pairs at 2.48 Å. That leaves out the Ni atoms with smaller moments. An element's sites are numbered as they come in the structure. The real crystal's pattern can be another.", "Spin–orbit coupling is added to the collinear state by second variation. In r²SCAN the spin moments within atomic spheres are Cr 2.42 and −2.58; Co 1.94 and 1.87; Ni1 0.74 and 0.69; Ni2 0.55 and 0.31; Ni3 0.65 and 0.49 μB. The magnetic atoms are taken to be those of Cr, Co, Ni1, Ni2 and Ni3.", "The easiest direction comes out as [1 0 0.07]. Spins along b cost 0.0025 meV per magnetic atom more, and along [103], the hardest, 0.0256. The barrier between the first two is K = 0.029 MJ/m³, to within about 0.052 from the k-points and how they are summed. K is too near its error, so which direction is easier isn't settled.", "In meV per magnetic atom, the energy along b less that along [1 0 0.07] is made of −0.0074 from spin–orbit coupling in second variation with smearing, +0.0077 from removing the smearing and +0.0022 from the dipolar fields between the atoms (without a sample's shape). Half the change in each element's spin–orbit energy is Cr +0.0110, Co −0.0039, Ni −0.0151. That splits what two elements cause together equally between them, and would add up to the first part if second order were exact. The shares leave out what removing the smearing adds, so they are at best a rough guide to which element causes the anisotropy.", "Orbital moments are means over a site's atoms, projected on orthogonalised (Löwdin) atomic orbitals, in second variation, and positive where parallel to the atom's spin.", "The anisotropy field 2|K|/M would be 0.108 T and the hardness 0.28, but no field, magnetic hardness or energy product is given as a value, since K's sign isn't settled.", "The dipolar part is summed over the spin density of the run without spin–orbit coupling. It leaves out each atom's field on itself, taking an atom to be all the points that lie nearest to it. With touching spheres as the atoms, it would be +0.0024 meV per magnetic atom, in place of +0.0022.", "In its projected form, r²SCAN sees the spin density only along the direction that is being tested, so a tilt of the spins away from that direction has no exchange field. Symmetry lets the spins cant when they lie along some of these directions. The projected form leaves out the energy of that canting, which can exceed the whole anisotropy, and reverse its sign.", "The finest k-mesh has 8,748 points. The directions' energies are summed on it by tetrahedra, which have no smearing but converge more slowly with the k-mesh. The density, the spin and orbital moments and the elements' shares have a Gaussian smearing of 0.1 eV. The PAW data and the cutoff, of 561 eV, are the defaults of the DFT code.", "The remaining notes are on the crystal's structure and ground state.", "The magnetic order is undecided, since the lowest states are too close to rank with confidence.", "In its magnetic order, a distortion shifts atoms by up to 0.02 Å, which is averaged out in the structure that is given."]}, "run_times": {"this_property": ["r²SCAN single point (10 atoms, 324 k-points, spin-polarised): 50 s on 8 vCPUs (Intel Xeon).", "NumPy and SciPy, dipolar sum over the spin density: 4 s on 8 vCPUs (Intel Xeon).", "r²SCAN single point with force-theorem magnetic anisotropy, continued from the converged state, 2 runs (10 atoms, 324 k-points, spin-polarised): 12 min (2,592-point k-mesh for the non-self-consistent bands) and 52 min (8,748-point k-mesh for the non-self-consistent bands) on 8 vCPUs (Intel Xeon).", "Together these used 8.7 vCPU-hours."]}}